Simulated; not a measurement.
{"formula": "K2TlGaCl4", "space_group": "P2/m", "property": "relaxed structure and formation energy", "method": {"name": "r²SCAN+rVV10", "program": "our DFT code"}, "notes": ["A learned potential took the relaxation's first steps, and DFT finished it. No distortion of lower symmetry was looked for, except any that an order of spins or orbitals brings, so the crystal may be unstable against one.", "The values with spin–orbit coupling rest on a further run, with no atom moved. All the others leave it out. In our tests on six compounds, our DFT code and VASP differed by 0.01 eV per atom on average in the coupling's effect on the formation energy.", "The hull is built from a list of measured and predicted phases of these elements, in the same method. Most of those were relaxed by a learned potential and then loosely by DFT, which in a few left the potential's cell as it was.", "Without spin–orbit coupling, which lowers free atoms of Tl, Pb, Bi and Po, the cohesive energy is too high.", "A label such as K1 counts that element's sites, in the structure's order.", "The formation energy is relative to bcc K, hcp Tl, α-Ga and Cl₂ molecules.", "Our list of phases has no other structure of this formula, so none was compared.", "Without spin–orbit coupling, the gap in r²SCAN+rVV10 of a halide of Tl or Pb is typically about 10% too narrow."], "values": {"formation_energy_eV_per_atom": -1.604, "energy_above_hull_meV_per_atom": 106, "cohesive_energy_eV_per_atom": 3.16, "band_gap_eV": 3.73, "gap_is_direct": false, "least_direct_gap_eV": 3.74, "density_g_per_cm3": 3.41, "volume_Å3_per_atom": 30.08, "magnetic_order": "none", "formation_energy_with_spin_orbit_eV_per_atom": -1.581, "band_gap_with_spin_orbit_eV": 3.64, "least_direct_gap_with_spin_orbit_eV": 3.65, "dimensions_of_bonding": 3, "is_polar": false, "nearest_neighbours_Å": {"K–Cl": 3.06, "Ga–Cl": 3.08, "Tl–Cl": 3.16}, "neighbours": {"K1": "6 Cl at 3.14 Å [KCl₆ octahedron]", "K2": "6 Cl at 3.06 Å [KCl₆ octahedron]", "Tl": "6 Cl at 3.16 Å [TlCl₆ octahedron]", "Ga": "6 Cl at 3.08 Å [GaCl₆ octahedron]", "Cl1": "3 K (2 at 3.06 and 1 at 3.14 Å), 1 Ga at 3.08 Å and 2 Tl at 3.16 Å", "Cl2": "3 K (1 at 3.06 and 2 at 3.14 Å), 2 Ga at 3.08 Å and 1 Tl at 3.16 Å"}, "lowest_mixture_of_other_formulas": [{"formula": "KCl", "space_group": "Fm-3m", "share_of_atoms": 0.375, "formation_energy_eV_per_atom": -2.288, "structure_is_from": "the Materials Project"}, {"formula": "KGaCl3", "space_group": "P-3", "share_of_atoms": 0.312, "formation_energy_eV_per_atom": -1.754, "structure_is_by_analogy": true}, {"formula": "TlCl", "space_group": "Pm-3m", "share_of_atoms": 0.25, "formation_energy_eV_per_atom": -1.214, "structure_is_from": "the Materials Project"}, {"formula": "Ga", "share_of_atoms": 0.062}], "energy_above_that_mixture_meV_per_atom": 106}, "structure": {"cell": {"a": 7.636, "b": 4.39, "c": 7.61, "beta": 109.36}, "sites": [["K", "1a", 0, 0, 0], ["K", "1f", 0, 0.5, 0.5], ["Tl", "1e", 0.5, 0.5, 0], ["Ga", "1g", 0.5, 0, 0.5], ["Cl", "2m", 0.2447, 0, 0.7397], ["Cl", "2n", 0.2508, 0.5, 0.2585]], "relaxed_in": "r²SCAN+rVV10", "before_relaxation": {"source": "a calculated one from the Alexandria database", "space_group": "P2/m", "cell": {"a": 7.754, "b": 4.499, "c": 7.793, "beta": 109.51}, "sites": [["K", "1a", 0, 0, 0], ["K", "1f", 0, 0.5, 0.5], ["Tl", "1e", 0.5, 0.5, 0], ["Ga", "1g", 0.5, 0, 0.5], ["Cl", "2m", 0.2467, 0, 0.7383], ["Cl", "2n", 0.2542, 0.5, 0.2617]]}}, "notes_on_the_results": {"notes": ["Through its 6 Cl, Tl shares edges with 2 Tl and 4 Ga. Through its 6 Cl, Ga shares edges with 4 Tl and 2 Ga. That count leaves out K.", "No moments survive from a start with parallel spins.", "The band gap is indirect, from the zone-boundary point k = (0, 0.5, 0.5) to the zone-boundary point k = (0.5, 0, 0). The least direct gap lies at the zone-boundary point k = (0.5, 0, 0). Here k is in the reciprocal axes of the conventional cell."], "on_the_method": {"known_error": "On compounds with a large volume per atom in our tests, it missed measured formation enthalpies by 0.06 eV per atom and volumes by 1.7% on average. Its competing phases and elements may have used any of our builds. Put on one zero, their energies agreed within 0.13 meV per atom in nine of ten, but about one magnetic run in fifty ended in another state."}}, "run_times": {"relaxation_and_ground_state": ["The learned potential PET-MAD, first guess at the structure, which DFT may not use (8 atoms): 17 s on 4 vCPUs (AMD EPYC).", "Our DFT code, r²SCAN+rVV10 single point, 2 runs (8 atoms): 3 s (32 k-points) and 5 s (36 k-points, spin-polarised) on 4 vCPUs (AMD EPYC).", "Our DFT code, r²SCAN+rVV10 relaxation (8 atoms, 36 k-points, 7 steps): 8 s on 4 vCPUs (AMD EPYC).", "Our DFT code, r²SCAN+rVV10 relaxation (8 atoms, 144 k-points, 2 steps): 7 s on 16 vCPUs (Intel Xeon).", "Our DFT code, r²SCAN+rVV10 single point with band energies (8 atoms, 36 k-points, bands at 110 k-points): 3 s on 16 vCPUs (AMD EPYC).", "Our DFT code, r²SCAN+rVV10 single point with band energies (8 atoms, 36 k-points, bands at 50 k-points): 6 s on 4 vCPUs (AMD EPYC).", "Our DFT code, r²SCAN+rVV10+SOC single point with band energies (8 atoms, 32 k-points, bands at 12 k-points): 4 s on 16 vCPUs (AMD EPYC).", "Together these used 6.3 vCPU-minutes."]}}